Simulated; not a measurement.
{"material": "P-6m2 WC(10-10) on Fm-3m HgPo(100)", "family": "joints between two conductors", "design": {"substrate": "HgPo", "film": "WC", "fit": 1}, "method": "One abrupt interface between two stoichiometric slabs in vacuum, at 0 K, with the film strained to the substrate. Indices are on the axes of each space group's standard setting. Each crystal was relaxed beforehand in r²SCAN+rVV10 in VASP. The learned potential PET-MAD ranked its faces and endings, and with D3 chose the arrangement, and but for magnetic metals and some other magnets set the film's thinning and inner displacements and each slab's far face, which DFT holds as they are. r²SCAN+rVV10 in our DFT code (PAW, 480 eV, dipole correction) relaxed up to 6 Å on each side of the interface, and the same atoms of each slab alone, for up to three pairs of endings. The values are those of the pair with the highest work of separation less the cost of its two cuts, which is the potential's less what the bare slabs gain in DFT.", "check_against_measurements": {"summary": "The works were compared with published values for 30 pairs. The 6 pairs of solid elements, whose values rest on estimated surface energies, were 0.27 J/m² off (root mean square), but the 24 of a metal on a carbide, nitride or boride, mostly measured as liquid drops and then raised by 28% (the median by which the solid metals' calculated surface energies exceed their liquids' measured surface tensions), were 1.3 J/m² too high on average, and their differences hardly beat predicting none (1.15 against 1.26 J/m²). The work functions of 41 faces, nearly all of elements, were 0.31 eV off, and 0.11 eV too low on average. Works between other compounds, and the distance, are unchecked. About a fifth of the library was added after this comparison: most of its magnets, ordered alloys and semimetals, every crystal of over 24 atoms, and those with Pr, Nd or a noble gas.", "properties": {"work of separation": {"bar": "missed, with an error in a change of 1.18 J/m², against a bar of 0.45 and 1.44 for predicting no change", "least_change_taken_as_resolved": "1.45 J/m²"}, "contact potential": {"bar": "missed, with an error in a change of 0.41 eV, against a bar of 0.30 and 0.82 for predicting no change", "least_change_taken_as_resolved": "0.45 eV"}}}, "warnings": ["Nothing tests how far the two crystals would react in time, or whether this interface could be grown. Other faces, endings or oxygen contents can give very different values."], "substrate": {"formula": "HgPo", "space_group": "Fm-3m", "lattice_lengths_A": [6.222, 6.222, 6.222], "face": "(100)", "cells_in_the_ending": 1, "outer_planes_before_relaxing": "HgPo, HgPo at 3.1 Å", "on_the_relaxed_bare_face": "each element's outermost atom lies at a depth of 0.0 Å for Po and 0.2 Å for Hg", "bare_work_function_eV": 4.76}, "film": {"formula": "WC", "space_group": "P-6m2", "lattice_lengths_A": [2.905, 2.905, 2.833], "face": "(10-10)", "cells_in_the_ending": 1, "outer_planes_before_relaxing": "C, W at 0.8 Å, C at 2.5 Å", "on_the_relaxed_bare_face": "each element's outermost atom lies at a depth of 0.0 Å for C and 0.7 Å for W", "note": "The lattice lengths are the unstrained crystal's, and the bare levels the strained film's.", "bare_work_function_eV": 5.6}, "fit": "5 cells of WC(10-10) on 2 of HgPo(100), with [2-423] along [001], in 38.7 Å² and 66 atoms; the film is strained by −1.8% and −4.2% in the plane and +1.7% along its normal", "values": {"work_of_separation_J_per_m2": 1.36, "shortest_distance_across_A": 2.29, "contact_potential_eV": 0.84}, "standard_errors": {}, "definitions": {"work_of_separation_J_per_m2": "The energy to part the interface into two relaxed slabs, with the film still strained.", "shortest_distance_across_A": "The shortest distance between an atom of the substrate and one of the film.", "contact_potential_eV": "The film's work function less the substrate's, on the bare faces that join."}, "search": ["the learned potential PET-MAD, with D3's dispersion, relaxed 32 placings, and has a work of separation of 1.04 J/m² for this one", "HgPo ends, before relaxing and in one cell of its face, in HgPo, HgPo at 3.1 Å", "WC ends, before relaxing and in one cell of its face, in C, W at 0.8 Å, C at 2.5 Å"], "other_endings": [], "bonding": "shortest distance across 2.29 Å (C–Hg, the film's atom first); contacts within 1.17 times their covalent radii and 0.7 Å of both atoms' shortest: C–Hg 5.2 per nm² at 2.29–2.32 Å, C–Po 5.2 per nm² at 2.32 Å", "structure": {"cell_A": [[4.4, 4.4, 0.0], [-4.4, 4.4, 0.0], [0.0, 0.0, 35.84]], "symbols": "Hg Po Hg Po Hg Po Hg Po Hg Po Hg Po Hg Po Hg Po W C W C W C W C W C W C W C W C W C W C W C W C W C W C W C W C W C W C W C W C W C W C W C W C W C", "substrate_atoms": 16, "positions_from_the_learned_potential_A": [[-2.2, 6.59, 6.66], [4.39, 4.4, 6.6], [-4.38, 4.4, 9.78], [-2.18, 6.6, 9.83], [2.26, 2.27, 12.8], [0.1, 0.11, 13.26], [-3.68, 4.61, 16.02], [-1.73, 6.93, 15.91], [2.2, 6.59, 6.66], [-0.01, 4.4, 6.6], [0.02, 4.4, 9.78], [-2.18, 2.2, 9.83], [2.15, 6.58, 12.84], [-0.04, 4.37, 13.16], [-0.47, 3.69, 15.9], [1.73, 5.84, 16.38], [-2.3, 2.79, 29.24], [0.34, 6.31, 28.44], [1.66, 5.88, 26.75], [0.78, 7.64, 25.87], [-2.3, 2.8, 24.18], [0.34, 6.32, 23.31], [1.66, 5.87, 21.62], [0.78, 7.64, 20.75], [-2.3, 2.81, 19.06], [0.36, 6.31, 18.35], [1.22, 4.55, 29.24], [-0.54, 3.67, 28.44], [0.78, 3.24, 26.75], [-0.1, 5.0, 25.87], [1.22, 4.56, 24.18], [-0.54, 3.68, 23.31], [0.78, 3.23, 21.62], [-0.1, 4.99, 20.74], [1.22, 4.54, 19.06], [-0.53, 3.66, 18.18], [0.34, 1.91, 29.24], [2.98, 5.43, 28.44], [-0.1, 0.6, 26.75], [-0.98, 2.36, 25.87], [0.34, 1.92, 24.18], [2.98, 5.44, 23.31], [-0.1, 0.6, 21.61], [-0.98, 2.36, 20.74], [0.34, 1.92, 19.03], [2.97, 5.44, 18.28], [-0.54, 8.07, 29.24], [2.1, 2.79, 28.44], [-0.98, 6.76, 26.75], [2.54, 4.12, 25.87], [-0.54, 8.08, 24.18], [2.1, 2.8, 23.31], [-0.98, 6.75, 21.61], [2.54, 4.11, 20.75], [-0.53, 8.08, 19.05], [2.12, 2.79, 18.22], [-1.42, 5.43, 29.24], [-3.18, 4.55, 28.44], [-1.86, 4.12, 26.75], [-2.74, 5.88, 25.87], [-1.42, 5.44, 24.18], [-3.18, 4.56, 23.31], [-1.86, 4.12, 21.62], [-2.74, 5.87, 20.74], [-1.42, 5.42, 19.02], [-3.21, 4.57, 18.23]], "relaxed_positions_A": [[-2.2, 6.59, 6.66], [4.39, 4.4, 6.6], [-4.38, 4.4, 9.78], [-2.18, 6.6, 9.83], [2.28, 2.24, 12.8], [0.21, -0.12, 13.08], [-3.58, 4.37, 16.0], [-1.87, 6.96, 16.03], [2.2, 6.59, 6.66], [-0.01, 4.4, 6.6], [0.02, 4.4, 9.78], [-2.18, 2.2, 9.83], [2.3, 6.36, 12.79], [-0.03, 4.33, 13.13], [-0.4, 4.06, 16.03], [2.31, 5.86, 16.06], [-2.4, 2.86, 29.25], [0.24, 6.38, 28.45], [1.56, 5.94, 26.76], [0.68, 7.7, 25.88], [-2.4, 2.86, 24.19], [0.24, 6.38, 23.32], [1.56, 5.94, 21.63], [0.68, 7.71, 20.77], [-2.41, 2.87, 19.07], [0.24, 6.38, 18.46], [1.12, 4.62, 29.25], [-0.64, 3.74, 28.45], [0.68, 3.3, 26.76], [-0.2, 5.06, 25.88], [1.12, 4.62, 24.19], [-0.64, 3.74, 23.32], [0.68, 3.3, 21.62], [-0.2, 5.06, 20.77], [1.11, 4.63, 19.08], [-0.62, 3.74, 18.29], [0.24, 1.98, 29.25], [2.88, 5.5, 28.45], [-0.2, 0.66, 26.76], [-1.08, 2.42, 25.88], [0.24, 1.98, 24.19], [2.88, 5.5, 23.32], [-0.2, 0.66, 21.63], [-1.07, 2.42, 20.75], [0.24, 1.98, 19.06], [2.87, 5.52, 18.28], [-0.64, 8.14, 29.25], [2.0, 2.86, 28.45], [-1.08, 6.82, 26.76], [2.44, 4.18, 25.88], [-0.64, 8.14, 24.19], [2.0, 2.86, 23.32], [-1.08, 6.82, 21.63], [2.44, 4.18, 20.75], [-0.63, 8.14, 19.08], [2.02, 2.85, 18.27], [-1.52, 5.5, 29.25], [-3.28, 4.62, 28.45], [-1.96, 4.18, 26.76], [-2.84, 5.94, 25.88], [-1.52, 5.5, 24.19], [-3.28, 4.62, 23.32], [-1.96, 4.18, 21.63], [-2.84, 5.94, 20.75], [-1.51, 5.49, 19.08], [-3.3, 4.63, 18.29]], "largest_force_eV_per_A": 0.015}, "run_times": ["structure search with the learned potential PET-MAD and D3 (66 atoms): 118 s on 16 vCPUs (AMD EPYC).", "r²SCAN+rVV10 relaxation of a slab in our DFT code, 2 runs (16 to 66 atoms): 120 to 2,165 s each on 16 vCPUs (Intel Xeon).", "r²SCAN+rVV10 single point of a slab in our DFT code, 2 runs (16 to 66 atoms): 68 to 501 s each on 16 vCPUs (Intel Xeon).", "r²SCAN+rVV10 relaxation of a slab in our DFT code (50 atoms): 114 s on 16 vCPUs (Intel Xeon).", "r²SCAN+rVV10 single point of a slab in our DFT code (50 atoms): 65 s on 16 vCPUs (Intel Xeon)."]}